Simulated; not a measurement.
{"formula": "CsAg2TiCl8", "space_group": "P-1", "property": "orbital make-up of the electronic states", "method": {"name": "r²SCAN+rVV10, with Löwdin's projections of the states", "program": "our DFT code", "known_error": "In our tests on 61 crystals, our DFT code and VASP agreed within 0.05 eV on a centre and 1 point on a share nine times in ten, but another choice of orbitals often changes a share by 10 to 60% of itself, and typically moves a centre by 0.1 eV, or by 0.3 for an early metal's d and 0.7 for a metal's p."}, "notes": ["Our DFT code projects the states on free atoms' orbitals, made orthogonal by Löwdin's method, and our own script averages over energy, so counts and shares are approximate.", "A shell's centre is the mean energy of the middle 80% of its filled states, over all its element's atoms, and its marks are the means around their 10% and 90% points. Its count includes its share of the bonds, so a formally empty shell has one too.", "Energies are from the valence-band top, and states are counted down to −12 eV, or −17 for Cs 5p, Ti 3d and Cl 3p. A shell may have gaps between its marks, so its centre is a mean and needn't be a level. Weight in a distant band can pull a mark far out, and the centre too.", "The shares of the highest filled and the lowest empty state are means over any states that are degenerate with them. Those within 0.3 eV can differ, since a flatter band nearby can outweigh that state.", "The rest of the states lies in shells that aren't named, such as most elements' outer s, or in no orbital, as between the atoms. Most metals' empty p shells aren't projected on, so their neighbours' counts and shares take in part of that weight.", "The empty d shell of Cs isn't projected on, so the other atoms' shares take in part of that weight.", "These states are calculated without spin–orbit coupling, which would split Cs 5p.", "The remaining notes are on the crystal's structure and ground state.", "r²SCAN+rVV10 can choose the wrong magnetic order, or give one to a crystal that really has none."], "caution": "The crystal's structure or ground state is in some doubt; see the notes after the results.", "structure": {"cell": {"a": 6.276, "b": 6.685, "c": 8.035, "alpha": 74.76, "beta": 84.64, "gamma": 90.33}, "sites": [["Cs", "1a", 0, 0, 0], ["Ag", "2i", 0.4412, 0.4917, 0.2107], ["Ti", "1g", 0, 0.5, 0.5], ["Cl", "2i", 0.0987, 0.5192, 0.7715], ["Cl", "2i", 0.274, 0.7479, 0.365], ["Cl", "2i", 0.2343, 0.2303, 0.4991], ["Cl", "2i", 0.4911, 0.2133, 0.0657]], "relaxed_in": "r²SCAN+rVV10", "starting_structure": "a calculated one from the Alexandria database"}, "values": {"filled_shells": {"Cs 5p": {"electrons_per_atom": 6.0, "centre_eV": -6.91, "lower_mark_eV": -7.0, "upper_mark_eV": -6.5}, "Ag 4d": {"electrons_per_atom": 9.7, "centre_eV": -2.84, "lower_mark_eV": -4.3, "upper_mark_eV": -1.1}, "Ti 3d": {"electrons_per_atom": 2.4, "centre_eV": null, "lower_mark_eV": null, "upper_mark_eV": -2.3}, "Cl 3p": {"electrons_per_atom": 5.5, "centre_eV": -2.71, "lower_mark_eV": -4.4, "upper_mark_eV": -1.1}}, "shares_within_0.3_eV_of_the_valence_band_top_percent": {"Cl 3p": 61, "Ag 4d": 36, "Ti 3d": 1, "the rest": 2}, "shares_within_0.3_eV_of_the_conduction_band_bottom_percent": {"Cl 3p": 59, "Ag 4d": 38, "Ti 3d": 1, "the rest": 2}, "shares_of_the_highest_filled_state_percent": {"Cl 3p": 63, "Ag 4d": 34, "Ti 3d": 2, "the rest": 2}, "shares_of_the_lowest_empty_state_percent": {"Cl 3p": 59, "Ag 4d": 39, "the rest": 2}}, "ground_state": {"method": "r²SCAN+rVV10", "program": "our DFT code", "energy_above_hull_meV_per_atom": 64, "magnetic_order": "antiferromagnetic"}, "notes_on_the_results": {"notes": ["Part of Ti 3d lies far down, among the s bands, which pull its lower mark down to −9.2 eV, and can pull its centre too, which comes out at −3.73 eV, so neither is given as a value.", "The highest energy at which Cs 5p holds most of the states is −6.82 eV, and the next band begins 1.85 eV above that.", "The remaining notes are on the crystal's structure and ground state.", "In r²SCAN+rVV10, a gap as narrow as this crystal's is often half the real one, or less."]}, "run_times": {"this_property": ["Our DFT code, r²SCAN+rVV10 single point with density of states (24 atoms, 60 k-points, 315-point k-mesh for the density of states, spin-polarised): 4.8 min on 16 vCPUs (Intel Xeon)."]}}